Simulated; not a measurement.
{"formula": "GeAs2O7", "space_group": "P-1", "property": "band gap under pressure", "method": {"name": "r²SCAN, from cells of slightly less and more volume with the shape and atoms relaxed, at 0 K", "program": "dft", "known_error": "In our tests of r²SCAN on nine mostly stiff crystals without moments, the gap's dE/d ln V was on average 1.0 eV from the measured one and its dE/dP 7 meV per GPa, though a soft crystal's error per GPa can be many times that."}, "notes": ["The remaining notes are on the crystal's structure and ground state.", "The gap in r²SCAN is typically 20 to 30% too narrow, by our tests."], "values": {"gap_slope_with_pressure_meV_per_GPa": 81.6, "gap_slope_with_log_volume_eV": -5.64, "least_direct_gap_slope_with_log_volume_eV": -5.64, "hydrostatic_bulk_modulus_GPa": 69.1}, "structure": {"cell": {"a": 4.831, "b": 7.012, "c": 7.926, "alpha": 90.84, "beta": 92.68, "gamma": 104.26}, "sites": [["Ge", "1a", 0, 0, 0], ["Ge", "1h", 0.5, 0.5, 0.5], ["As", "2i", 0.0267, 0.6346, 0.2589], ["As", "2i", 0.3987, 0.7642, 0.8084], ["O", "2i", 0.1426, 0.8384, 0.1498], ["O", "2i", 0.1501, 0.3387, 0.5699], ["O", "2i", 0.1949, 0.5398, 0.8786], ["O", "2i", 0.2091, 0.9326, 0.822], ["O", "2i", 0.311, 0.2088, 0.0619], ["O", "2i", 0.3205, 0.5535, 0.2997], ["O", "2i", 0.4425, 0.7309, 0.6022]], "relaxed_in": "r²SCAN", "starting_structure": "a guess, made by putting other elements into another crystal's structure, and relaxing or resizing it with learned potentials"}, "ground_state": {"method": "r²SCAN", "program": "dft", "energy_above_hull_meV_per_atom": 0, "band_gap_eV": 3.49, "magnetic_order": "none"}, "notes_on_the_results": {"notes": ["With 2% less and more volume (steps of 0.02 in ln V), and the shape and atoms relaxed, the pressure changes by +1.41 and −1.35 GPa, which is a bulk modulus of 69.1 GPa. Each 1% of volume changes a by 0.25%, b by 0.27% and c by 0.41%, and the angles too.", "The r²SCAN gap changes by +110 meV when squeezed and by −115 meV when stretched, so dE/d ln V is −5.64 eV and dE/dP is 81.6 meV per GPa.", "The least direct gap changes by +110 meV when squeezed and by −116 meV when stretched, so its dE/d ln V is −5.64 eV and its dE/dP is 81.5 meV per GPa."]}, "run_times": {"this_property": ["r²SCAN relaxation in a fixed cell, 11 runs (20 atoms, 160 k-points): from 14 s (2 steps) to 46 s (5 steps) on 16 vCPUs (AMD EPYC), summing to 5.9 min.", "r²SCAN single point with band energies, 3 runs (20 atoms, 40 k-points): from 10 s to 11 s (both of those: bands at 83 k-points) on 16 vCPUs (AMD EPYC), summing to 32 s.", "Together these used 1.7 vCPU-hours."]}}